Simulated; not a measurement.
{"material": "Rh(111) on PtSi(011) (MnP structure)", "family": "metal films on ceramics with which they would react", "design": {"metal": "Rh(111)", "substrate": "PtSi(011)"}, "interface": "Rh(111) on PtSi(011) (MnP structure)", "metal_structure": "fcc", "model": "A clean film on a clean face, at 0 K. It is strained to a common cell with at least six of its atoms to a layer, and never to a smaller one or a multiple of that, even where the two lattices match, so it usually meets the face at many different sites. The work of adhesion is the work to part them, or twice the metal's surface energy if that is less. The contact angle follows from it by the Young–Dupré equation.", "method": "r²SCAN+rVV10 with PAW at 450 eV, in the DFT code. The learned potential PET-MAD searched for the face's reconstruction and the film's placing, and DFT relaxed the lowest that it found, with the ceramic's lower half held and the film's outer layers rigid. There is no dipole correction. Each material's crystal and surface energy, and an insulator's band edges, were calculated once beforehand, and aren't among this design's timed runs.", "check_against_measurements": {"summary": "This method failed its check. On 45 pairs that would react, changes in the work of adhesion were 1.3 J/m² from those of liquid drops, mostly read at second hand, where 0.45 was allowed and predicting none gives 0.94. Under half of the large changes had the right sign. The drops' works were divided by 0.78, for temperature. A real drop lies on the products of its reaction, while this film lies on the unreacted crystal. The angle was not scored, and the height and any barrier are unchecked.", "properties": {}}, "work_of_adhesion_J_per_m2": 3.82, "work_to_part_J_per_m2": 3.82, "work_to_part_before_sides_relax_J_per_m2": 4.14, "work_to_part_by_PET_MAD_J_per_m2": 3.16, "given_back_as_sides_relax_J_per_m2": {"film": 0.14, "ceramic": 0.18}, "contact_angle_degrees": 64, "metal_surface_energy_J_per_m2": 2.67, "ceramic_surface_energy_mean_of_both_faces_J_per_m2": 1.5, "first_layer_above_highest_ceramic_atom_angstrom": 1.69, "first_layer_to_nearest_ceramic_atom": {"Rh–Si": {"least_angstrom": 2.2, "mean_angstrom": 2.52, "film_atoms": 12, "film_atoms_near_the_least": 10, "near_means_within_angstrom": 0.35}, "Rh–Pt": {"least_angstrom": 2.76, "mean_angstrom": 2.99, "film_atoms": 12, "film_atoms_near_the_least": 9, "near_means_within_angstrom": 0.35}}, "in_the_top_angstrom_of_a_cell_of_the_bare_face": "2 Si and 2 Pt", "area_angstrom2": 77.8, "film_principal_strains": [0.0457, -0.0028], "angle_as_laid_between_film_shortest_in_plane_bond_and_face_shortest_repeat_degrees": 0.0, "k_mesh": [5, 2, 1], "crystals": ["PtSi is indexed in Pnma, with a = 5.602 Å, b = 3.598 Å, c = 5.934 Å, as DFT relaxed it. It started from the Crystallography Open Database's entry 2106969, which PET-MAD relaxed first."], "structure_relaxed_by_PET_MAD": {"cell_angstrom": [[5.602, 0.0, 0.0], [0.0, 13.88, 0.0], [0.0, 0.0, 27.279]], "elements": ["Si", "Si", "Si", "Si", "Pt", "Pt", "Pt", "Pt", "Pt", "Pt", "Pt", "Pt", "Si", "Si", "Si", "Si", "Si", "Si", "Si", "Si", "Pt", "Pt", "Pt", "Pt", "Pt", "Pt", "Pt", "Pt", "Si", "Si", "Si", "Si", "Si", "Si", "Si", "Si", "Pt", "Pt", "Pt", "Pt", "Pt", "Pt", "Pt", "Pt", "Si", "Si", "Si", "Si", "Rh", "Rh", "Rh", "Rh", "Rh", "Rh", "Rh", "Rh", "Rh", "Rh", "Rh", "Rh", "Rh", "Rh", "Rh", "Rh", "Rh", "Rh", "Rh", "Rh", "Rh", "Rh", "Rh", "Rh", "Rh", "Rh", "Rh", "Rh", "Rh", "Rh", "Rh", "Rh", "Rh", "Rh", "Rh", "Rh", "Rh", "Rh", "Rh", "Rh", "Rh", "Rh", "Rh", "Rh", "Rh", "Rh", "Rh", "Rh"], "positions_angstrom": [[1.821, 2.981, 5.501], [1.821, 9.921, 5.501], [0.982, 6.449, 5.5], [0.982, 13.389, 5.5], [2.788, 5.042, 6.463], [2.788, 11.982, 6.463], [0.016, 1.569, 6.464], [0.016, 8.509, 6.464], [0.04, 4.416, 6.581], [0.04, 11.356, 6.581], [2.764, 0.948, 6.579], [2.764, 7.888, 6.579], [3.812, 2.991, 7.358], [3.812, 9.931, 7.358], [4.593, 6.46, 7.358], [4.593, 13.4, 7.358], [1.74, 4.65, 8.529], [1.74, 11.59, 8.529], [1.061, 1.18, 8.53], [1.061, 8.12, 8.53], [2.769, 6.689, 9.333], [2.769, 13.629, 9.333], [0.032, 3.218, 9.333], [0.032, 10.158, 9.333], [5.573, 6.144, 9.605], [5.557, 13.071, 9.635], [2.847, 2.645, 9.625], [2.84, 9.587, 9.644], [3.848, 4.71, 10.439], [3.812, 11.647, 10.531], [4.575, 1.234, 10.527], [4.555, 8.17, 10.569], [1.859, 6.43, 11.63], [1.792, 13.392, 11.632], [1.056, 2.976, 11.553], [0.948, 9.905, 11.669], [2.886, 1.503, 12.434], [2.735, 8.45, 12.514], [5.613, 5.121, 12.28], [5.508, 12.016, 12.426], [5.687, 1.041, 12.624], [5.533, 7.954, 12.743], [2.855, 4.297, 12.533], [2.672, 11.368, 12.648], [3.789, 6.236, 13.546], [3.855, 13.511, 13.561], [5.029, 3.209, 13.583], [4.415, 10.016, 13.551], [4.026, 11.896, 15.208], [6.785, 11.935, 15.227], [5.356, 14.252, 15.308], [3.743, 16.51, 15.3], [8.051, 14.256, 15.266], [6.72, 16.55, 15.217], [5.369, 18.923, 15.16], [4.009, 21.347, 15.372], [8.112, 18.897, 15.263], [6.832, 21.192, 15.267], [5.577, 9.577, 15.388], [8.17, 9.651, 15.215], [3.978, 10.373, 17.473], [6.806, 10.439, 17.494], [5.369, 12.69, 17.431], [3.956, 15.008, 17.467], [8.164, 12.703, 17.424], [6.743, 15.04, 17.502], [5.343, 17.332, 17.425], [3.97, 19.642, 17.444], [8.141, 17.356, 17.488], [6.763, 19.64, 17.434], [5.413, 21.937, 17.517], [8.151, 21.968, 17.46], [3.966, 8.824, 19.592], [6.767, 8.824, 19.592], [5.366, 11.138, 19.592], [3.966, 13.451, 19.592], [8.167, 11.138, 19.592], [6.767, 13.451, 19.592], [5.366, 15.764, 19.592], [3.966, 18.077, 19.592], [8.167, 15.764, 19.592], [6.767, 18.077, 19.592], [5.366, 20.391, 19.592], [8.167, 20.391, 19.592], [3.966, 11.909, 21.779], [6.767, 11.909, 21.779], [5.366, 14.222, 21.779], [3.966, 16.535, 21.779], [8.167, 14.222, 21.779], [6.767, 16.535, 21.779], [5.366, 18.848, 21.779], [3.966, 21.162, 21.779], [8.167, 18.848, 21.779], [6.767, 21.162, 21.779], [5.366, 9.595, 21.779], [8.167, 9.595, 21.779]]}, "structure_relaxed_by_DFT": {"cell_angstrom": [[5.602, 0.0, 0.0], [0.0, 13.88, 0.0], [0.0, 0.0, 27.279]], "elements": ["Si", "Si", "Si", "Si", "Pt", "Pt", "Pt", "Pt", "Pt", "Pt", "Pt", "Pt", "Si", "Si", "Si", "Si", "Si", "Si", "Si", "Si", "Pt", "Pt", "Pt", "Pt", "Pt", "Pt", "Pt", "Pt", "Si", "Si", "Si", "Si", "Si", "Si", "Si", "Si", "Pt", "Pt", "Pt", "Pt", "Pt", "Pt", "Pt", "Pt", "Si", "Si", "Si", "Si", "Rh", "Rh", "Rh", "Rh", "Rh", "Rh", "Rh", "Rh", "Rh", "Rh", "Rh", "Rh", "Rh", "Rh", "Rh", "Rh", "Rh", "Rh", "Rh", "Rh", "Rh", "Rh", "Rh", "Rh", "Rh", "Rh", "Rh", "Rh", "Rh", "Rh", "Rh", "Rh", "Rh", "Rh", "Rh", "Rh", "Rh", "Rh", "Rh", "Rh", "Rh", "Rh", "Rh", "Rh", "Rh", "Rh", "Rh", "Rh"], "positions_angstrom": [[1.821, 2.981, 5.501], [1.821, 9.921, 5.501], [0.982, 6.449, 5.5], [0.982, 13.389, 5.5], [2.788, 5.042, 6.463], [2.788, 11.982, 6.463], [0.016, 1.569, 6.464], [0.016, 8.509, 6.464], [0.04, 4.416, 6.581], [0.04, 11.356, 6.581], [2.764, 0.948, 6.579], [2.764, 7.888, 6.579], [3.812, 2.991, 7.358], [3.812, 9.931, 7.358], [4.593, 6.46, 7.358], [4.593, 13.4, 7.358], [1.74, 4.65, 8.529], [1.74, 11.59, 8.529], [1.061, 1.18, 8.53], [1.061, 8.12, 8.53], [2.769, 6.689, 9.333], [2.769, 13.629, 9.333], [0.032, 3.218, 9.333], [0.032, 10.158, 9.333], [5.568, 6.136, 9.584], [5.548, 13.056, 9.616], [2.849, 2.643, 9.618], [2.844, 9.577, 9.624], [3.849, 4.704, 10.43], [3.813, 11.633, 10.519], [4.571, 1.222, 10.488], [4.551, 8.16, 10.526], [1.846, 6.43, 11.617], [1.812, 13.383, 11.607], [1.048, 2.957, 11.534], [0.924, 9.898, 11.66], [2.884, 1.514, 12.401], [2.713, 8.454, 12.512], [5.612, 5.104, 12.261], [5.516, 12.022, 12.411], [5.69, 0.995, 12.554], [5.515, 7.916, 12.676], [2.842, 4.28, 12.504], [2.664, 11.35, 12.628], [3.778, 6.225, 13.484], [3.844, 13.507, 13.485], [5.049, 3.16, 13.509], [4.43, 9.996, 13.479], [4.024, 11.918, 15.156], [6.781, 11.96, 15.146], [5.346, 14.269, 15.23], [3.754, 16.55, 15.232], [8.064, 14.284, 15.186], [6.729, 16.583, 15.166], [5.357, 18.92, 15.092], [4.009, 21.364, 15.284], [8.102, 18.926, 15.2], [6.826, 21.218, 15.185], [5.572, 9.602, 15.32], [8.171, 9.676, 15.156], [3.982, 10.387, 17.402], [6.801, 10.46, 17.411], [5.367, 12.707, 17.351], [3.963, 15.025, 17.388], [8.167, 12.72, 17.346], [6.743, 15.053, 17.412], [5.344, 17.344, 17.358], [3.966, 19.664, 17.37], [8.146, 17.371, 17.413], [6.761, 19.652, 17.362], [5.409, 21.942, 17.43], [8.152, 21.981, 17.377], [3.966, 8.837, 19.499], [6.768, 8.837, 19.499], [5.367, 11.151, 19.499], [3.966, 13.464, 19.499], [8.168, 11.151, 19.499], [6.768, 13.464, 19.499], [5.367, 15.777, 19.499], [3.966, 18.091, 19.499], [8.168, 15.777, 19.499], [6.768, 18.091, 19.499], [5.367, 20.404, 19.499], [8.168, 20.404, 19.499], [3.966, 11.922, 21.686], [6.768, 11.922, 21.686], [5.367, 14.235, 21.686], [3.966, 16.548, 21.686], [8.168, 14.235, 21.686], [6.768, 16.548, 21.686], [5.367, 18.862, 21.686], [3.966, 21.175, 21.686], [8.168, 18.862, 21.686], [6.768, 21.175, 21.686], [5.367, 9.608, 21.686], [8.168, 9.608, 21.686]]}, "notes_on_the_results": {"warnings": ["The ceramic itself would cleave for less than the work of adhesion, at 3.01 J/m².", "By PET-MAD's energies of known phases, these two would react, by 0.29 eV an atom. This is their contact before any new phase has grown."]}, "run_times": ["search of a film's placings with PET-MAD (96 atoms): 67 s on 16 vCPUs (AMD EPYC).", "r²SCAN+rVV10 relaxation of a slab, 5 runs (48 to 96 atoms): 38 to 181 s each on 16 vCPUs (AMD EPYC)."]}